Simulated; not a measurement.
{"formula": "Sc2Ru3Al", "space_group": "P6_3/mmc", "property": "optical response and colour of a metal", "method": {"name": "r²SCAN", "program": "dft", "known_error": "In our tests on 21 metals, its reflectance near 633 nm missed the measured one by 4 percentage points in the median, but by 19 to 28 in copper, TiN and AuAl₂, and in an earlier test by 38 in VN."}, "notes": ["The spectrum is that of independent particles, without local fields or spin–orbit coupling. The free electrons' damping isn't calculated, but taken as 0.1 eV. The transitions between bands are smeared by 0.1 eV, and their lifetimes, which would smooth peaks and dips, are left out.", "A reflectance is a flat surface's at normal incidence, and the colour is that of its mirror reflection in daylight. They and ε are means over polarisations. The film is free-standing and has that mean ε, and the sunlight is AM1.5G. The sphere is far smaller than the wavelength, and a value for a range is a mean over photon energy.", "These are the figures of the magnetic order that is given, and can change much with that order. The plasma energy and colour can be far off if the moments are false.", "The lowest plasmon is taken as the first energy at which ε₁ rises through zero with an ε₂ under 2, or under 5 if that zero is sharp. The strongest peak of energy loss can lie far higher. Over 8 eV ε₁ often grazes zero, so the plasmon can be many eV wide, and another zero could have counted. Its energy hasn't been tested against measurement.", "The remaining notes are on the crystal's structure and ground state.", "r²SCAN can give a metal moments that are too large, or that the real one lacks, and can choose the wrong order."], "caution": "The crystal's structure or ground state is in some doubt; see the notes after the results.", "values": {"unscreened_plasma_energy_of_free_electrons_eV": 3.4, "least_unscreened_plasma_energy_over_polarisations_eV": 3.17, "polarisation_of_plasmon_and_onset": "none, as they are those of the mean ε", "lowest_plasmon_eV": 16.62, "interband_onset_eV": null, "reflectance_percent": {"450 nm": 61, "550 nm": 60, "633 nm": 60, "650 nm": 59}, "permittivity_at_633_nm": {"ε1": -1.9, "ε2": 25}, "interband_ε2": {"0.5 eV": 93, "0.75 eV": 55, "1 eV": 49, "1.25 eV": 45, "1.5 eV": 34, "2 eV": 24, "3 eV": 18, "5 eV": 6.9}, "plasmonic_quality_−ε1/ε2_at_633_nm": 0.07, "colour_CIELAB": {"L*": 82, "a*": 0, "b*": -1, "C*": 1}, "sunlight_absorbed_by_an_opaque_piece_percent": 36, "daylight_through_a_10_nm_film_percent": 17, "width_of_hyperbolic_range_eV": 0.0, "absorption_of_a_small_sphere_in_water_um2_per_um3": {"400 to 700 nm": 11, "700 to 1350 nm": 4.0}, "mean_interband_ε2_from_800_to_2500_nm": 52}, "structure": {"cell": {"a": 5.275, "c": 8.156}, "sites": [["Sc", "4f", "1/3", "2/3", 0.0658], ["Ru", "6h", 0.8281, 0.6562, 0.25], ["Al", "2a", 0, 0, 0]], "relaxed_in": "r²SCAN", "starting_structure": "a guess, made by putting other elements into a known structure and scaling its cell"}, "ground_state": {"method": "r²SCAN", "program": "dft", "energy_above_hull_meV_per_atom": 77, "magnetic_order": "ferromagnetic"}, "notes_on_the_results": {"notes": ["The free electrons' plasma energy is 3.40 eV (3.5 across c and 3.2 along c). The mean ε₁ first rises through zero at 0.91 eV, but with an ε₂ of 50 that is too damped to count as a plasmon. The lowest zero that is sharp, or has little loss, is the plasmon at 16.62 eV.", "The mean ε₂ of the transitions between bands is already over 1 at 0.3 eV, the lowest energy that is looked at, so no onset is given. A clear window, in which it stays under 1 just above the plasmon, is looked for only where the plasmon lies under 5 eV.", "At 633 nm, by axis, ε is −8.6 + 27i across c and 12 + 21i along c. Depending on the polarisation, it reflects 65% across c and 49% along c, a contrast of 15 points by the unrounded values.", "The absorption of a small sphere of it in water has no strong, clear peak between 0.5 and 5 eV, but rises to 77 μm² per μm³ by 5 eV. The sphere's plasmon needs ε₁ near −3.5 and a small ε₂.", "From 1.24 eV to 2.45 eV, ε₁ is negative for one polarisation and positive for another, and that is the widest of several such stretches. But to count as hyperbolic it has to be larger in size than ε₂ in both, and no such range is 0.05 eV wide. Within that stretch it comes nearest at 2.00 eV, where ε is −8.5 + 26i across c and 13 + 22i along c.", "The remaining notes are on the crystal's structure and ground state.", "The ground state leaves out spin–orbit coupling, which is strong on Ru, and can change or remove the moments, and with them the order and any gap."]}, "run_times": {"this_property": ["r²SCAN single point with independent-particle optics (12 atoms, 600 k-points, 186 bands, k·p interpolation between the k-points, spin-polarised): 76 s on 16 vCPUs (AMD EPYC)."]}}